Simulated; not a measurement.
{"subject": "Diffusion of P as an interstitial, or on a site beside an interstitial Ge atom, at charge 0, along the Σ3 (111)[1-10] symmetric tilt boundary of Ge (diamond)", "series": ["Interstitials diffusing along the Σ3 (111)[1-10] symmetric tilt boundary of Ge (diamond), in which the moving element or its charge changes", "Diffusion of P as an interstitial, or on a site beside an interstitial Ge atom, at charge 0, along grain boundaries of Ge (diamond), in which the boundary changes"], "method": "Plane-wave PAW r²SCAN, at a cutoff of 360 eV, with no spin–orbit coupling, zero-point energy, tunnelling or entropy. The periodic cell has 168 sites and one defect, 10.6 Å from its images. Its size is fixed, as are the atoms at its second boundary, 19.7 Å away. The perfect crystal's cell has 216 sites, and meshes that are about as dense. A learned potential proposed the defect's forms and the hops between them, some of several atoms at once, within about 4.5 Å of the boundary. An optimiser of ours then relaxed on r²SCAN's forces the forms that might be lowest, and the forms and saddles of the lowest routes, aiming at 0.03 eV/Å, on 6 k-points and with a Gaussian smearing of 0.01 eV. Hops in which atoms pass from site to site in a ring round the cell were left out. Each relaxed hop was traced from end to end, in steps that move no atom by more than about 0.7 Å, so a short one may have no points but its ends and its top. No frequencies were calculated. Each energy is a single point on 6 k-points, with a search for lower electronic states, extrapolated from a smearing of 0.01 eV. In the hybrids that search is the program's lighter one. The other methods are such single points on r²SCAN's deciding structures, on 6 k-points, scaled to their own volume of Ge: HSE06 (300 eV, lengths × 1.0015), DD-PBE0 (300 eV, lengths × 1.0113) and PBEsol (300 eV, lengths × 0.9995). Lengths, charges and moments are r²SCAN's. DD-PBE0 is a dielectric-dependent hybrid, whose share of exact exchange, 0.057, is one over r²SCAN's electronic permittivity of the host. Levels are means over the k-points, counted from the perfect crystal's valence edge. One with little share near the defect is the host's. A route is a chain of hops that carries P on without end, at least partly along the named direction, and its migration barrier is its highest point over that defect's lowest form. A guest and its vacancy or extra atom travel together, within about half the cell's width, so routes on which they part are left out. Each migration barrier counts from the lowest state in its own cell, so where the boundary binds the mover it can have a higher one than the crystal and still carry more.", "known_errors": "In random cases with a gap, a second search, twice as hard and on another potential, changed the easiest direction's value by 0.14 eV on average (10% of the mean value), and by over 0.1 eV in 2 of 12, and the other direction's by 0.05 eV on average (3% of the mean value), and by over 0.1 eV in 1 of 10. In tests, mostly of metals' grain boundaries, a new search in a cell of about twice the area changed the easiest direction's value by 0.15 eV on average (8% of the mean value), and by over 0.1 eV in 7 of 12, and the other direction's by 0.13 eV on average (6% of the mean value), and by over 0.1 eV in 3 of 11. One ordered boundary or interface at 0 K isn't a real one, which is more disordered and has many routes.", "lab_check": "Too few measurements could be compared to pass or fail our migration barriers in semiconductors. The mean error of r²SCAN was 1.39 eV for 5 activation energies of guests in polycrystalline Si, two of them of one guest (51% of their size, with 4 of ours too low). A dopant's measured one includes the cost of forming the defect that carries it, which a migration barrier doesn't. Counted instead from the dopant on its site, as we did only afterwards, As's two values are 30 and 33% too low.", "clean_boundary": {"method": "r²SCAN", "crystal": "diamond", "sigma": 3, "disorientation_deg": 60.0, "energy_J_m2": 0.034, "excess_volume_A": 0.01, "roomiest_hole_radius_A": 2.63, "roomiest_hole_radius_in_the_bulk_A": 2.46, "repeat_in_coincidence_cells": 1, "found_by": "A search of 1,536 trials on interatomic potentials, ranked by the learned PET-MAD, varied the grains' slide, the boundary's number of atoms and its repeat, at the crystal's composition. r²SCAN relaxed the lowest candidates, and this is the lowest of those that ended soundly, or the simplest that ties with it."}, "gap_of_the_perfect_crystal_eV": {"r²SCAN": 0.35, "HSE06": 0.7, "DD-PBE0": 0.0, "PBEsol": 0.0}, "doubts": ["Some of these results are doubtful; see the notes after them."], "in_the_perfect_crystal": [{"defect": "P as an interstitial, or on a site beside an interstitial Ge atom", "searched": {"PET-MAD": {"starts": 124, "forms": 23, "paths": 498}, "r²SCAN": {"forms": 3, "paths": 5, "further_tops_looked_at": 5}}, "forms": [{"form": "A", "P": {"neighbours_A": {"Ge": [2.23, 2.24]}, "next_atom_beyond_those_A": 2.62, "Voronoi_volume_A3": 21.2, "from_the_nearest_Ge_site_A": 1.64, "Bader_charge_e": -0.64, "moment_muB": 0.28}, "levels": {"r²SCAN": {"highest_filled": {"eV": -0.07, "share_near_the_defect": 0.39}, "lowest_empty": {"eV": 0.33, "share_near_the_defect": 0.48}, "cell_moment_muB": 1.0}, "HSE06": {"highest_filled": {"eV": -0.04, "share_near_the_defect": 0.41}, "lowest_empty": {"eV": 0.62, "share_near_the_defect": 0.48}, "cell_moment_muB": 1.0}}, "over_the_lowest_form_eV": {"r²SCAN": 0.0}}, {"form": "B", "P": {"neighbours_A": {"Ge": [2.23, 2.24]}, "next_atom_beyond_those_A": 2.67, "Voronoi_volume_A3": 21.3, "from_the_nearest_Ge_site_A": 1.62, "Bader_charge_e": -0.63, "moment_muB": 0.32}, "levels": {"r²SCAN": {"highest_filled": {"eV": -0.1, "share_near_the_defect": 0.32}, "lowest_empty": {"eV": 0.34, "share_near_the_defect": 0.49}, "cell_moment_muB": 1.0}, "HSE06": {"highest_filled": {"eV": -0.08, "share_near_the_defect": 0.35}, "lowest_empty": {"eV": 0.63, "share_near_the_defect": 0.49}, "cell_moment_muB": 1.0}}, "over_the_lowest_form_eV": {"r²SCAN": 0.0}}, {"form": "C", "P": {"neighbours_A": {"Ge": [2.24, 2.3, 2.33]}, "next_atom_beyond_those_A": 3.04, "Voronoi_volume_A3": 20.9, "from_the_nearest_Ge_site_A": 1.39, "Bader_charge_e": -0.7, "moment_muB": -0.0}, "host_atoms_well_off_their_sites": 1, "levels": {"r²SCAN": {"highest_filled": {"eV": 0.22, "share_near_the_defect": 0.42}, "lowest_empty": {"eV": 0.76, "share_near_the_defect": 0.05}}}, "over_the_lowest_form_eV": {"r²SCAN": 0.06}}], "main_hops": [{"hop": 1, "between_forms": ["A", "C"], "atoms_that_move_A": [["P", 0.96]], "P_at_the_top": {"neighbours_A": {"Ge": [2.23, 2.24]}, "next_atom_beyond_those_A": 2.62, "Voronoi_volume_A3": 21.2, "Bader_charge_e": -0.64, "moment_muB": 0.28}, "levels": {"r²SCAN": {"highest_filled": {"eV": -0.07, "share_near_the_defect": 0.4}, "lowest_empty": {"eV": 0.33, "share_near_the_defect": 0.51}, "cell_moment_muB": 1.0}}, "top": "Its higher end, as no barrier was found between the two.", "top_over_its_two_ends_eV": {"r²SCAN": [0.0, -0.06]}, "top_over_the_lowest_form_eV": {"r²SCAN": 0.0}}, {"hop": 2, "between_forms": ["B", "C"], "atoms_that_move_A": [["Ge", 1.07]], "Ge_at_the_top": {"neighbours_A": {"P": [2.23], "Ge": [2.4, 2.41, 2.54]}, "next_atom_beyond_those_A": 3.5, "Voronoi_volume_A3": 22.3, "Bader_charge_e": 0.08, "moment_muB": 0.11}, "levels": {"r²SCAN": {"highest_filled": {"eV": -0.1, "share_near_the_defect": 0.36}, "lowest_empty": {"eV": 0.34, "share_near_the_defect": 0.54}, "cell_moment_muB": 1.0}, "HSE06": {"highest_filled": {"eV": -0.08, "share_near_the_defect": 0.39}, "lowest_empty": {"eV": 0.63, "share_near_the_defect": 0.54}, "cell_moment_muB": 1.0}}, "top": "Its higher end, as no barrier was found between the two.", "top_over_its_two_ends_eV": {"r²SCAN": [0.0, -0.06]}, "top_over_the_lowest_form_eV": {"r²SCAN": 0.0}}, {"hop": 3, "between_forms": ["B", "C"], "atoms_that_move_A": [["P", 0.91]], "P_at_the_top": {"neighbours_A": {"Ge": [2.23, 2.24]}, "next_atom_beyond_those_A": 2.62, "Voronoi_volume_A3": 21.2, "Bader_charge_e": -0.64, "moment_muB": 0.29}, "levels": {"r²SCAN": {"highest_filled": {"eV": -0.07, "share_near_the_defect": 0.42}, "lowest_empty": {"eV": 0.34, "share_near_the_defect": 0.51}, "cell_moment_muB": 1.0}, "HSE06": {"highest_filled": {"eV": -0.04, "share_near_the_defect": 0.45}, "lowest_empty": {"eV": 0.63, "share_near_the_defect": 0.51}, "cell_moment_muB": 1.0}}, "top_over_its_two_ends_eV": {"r²SCAN": [0.0, -0.06]}, "top_over_the_lowest_form_eV": {"r²SCAN": 0.0}}], "lowest_route_in_any_direction": {"hops_in_a_repeat": 16, "repeat_A": 5.68, "highest_hop": 3, "migration_barrier_eV": {"r²SCAN": 0.0, "HSE06": 0.0, "DD-PBE0": 0.01, "PBEsol": 0.01}}}], "at_the_boundary": [{"defect": "P as an interstitial, or on a site beside an interstitial Ge atom", "searched": {"PET-MAD": {"starts": 133, "forms": 58, "paths": 848}, "r²SCAN": {"forms": 15, "paths": 6, "further_tops_looked_at": 27}}, "forms": [{"form": "A", "P": {"height_A": 0.0, "neighbours_A": {"Ge": [2.23, 2.23]}, "next_atom_beyond_those_A": 3.1, "Voronoi_volume_A3": 21.5, "from_the_nearest_Ge_site_A": 1.72, "Bader_charge_e": -0.59, "moment_muB": 0.46}, "levels": {"r²SCAN": {"highest_filled": {"eV": -0.19, "share_near_the_defect": 0.45}, "lowest_empty": {"eV": 0.56, "share_near_the_defect": 0.5}, "cell_moment_muB": 1.0}, "HSE06": {"highest_filled": {"eV": -0.19, "share_near_the_defect": 0.42}, "lowest_empty": {"eV": 0.85, "share_near_the_defect": 0.5}, "cell_moment_muB": 1.0}}, "over_the_lowest_form_eV": {"r²SCAN": 0.0}}, {"form": "B", "P": {"height_A": 1.21, "neighbours_A": {"Ge": [2.24, 2.3, 2.33]}, "next_atom_beyond_those_A": 3.04, "Voronoi_volume_A3": 21.1, "from_the_nearest_Ge_site_A": 1.43, "Bader_charge_e": -0.69, "moment_muB": 0.04}, "host_atoms_well_off_their_sites": 1, "levels": {"r²SCAN": {"highest_filled": {"eV": -0.13, "share_near_the_defect": 0.41}, "lowest_empty": {"eV": 0.42, "share_near_the_defect": 0.38}, "cell_moment_muB": 1.0}, "HSE06": {"highest_filled": {"eV": -0.08, "share_near_the_defect": 0.42}, "lowest_empty": {"eV": 0.7, "share_near_the_defect": 0.38}, "cell_moment_muB": 1.0}}, "over_the_lowest_form_eV": {"r²SCAN": 0.04}}, {"form": "C", "P": {"height_A": 0.52, "neighbours_A": {"Ge": [2.23, 2.31, 2.31]}, "next_atom_beyond_those_A": 3.08, "Voronoi_volume_A3": 20.7, "from_the_nearest_Ge_site_A": 1.39, "Bader_charge_e": -0.68, "moment_muB": 0.04}, "host_atoms_well_off_their_sites": 1, "levels": {"r²SCAN": {"highest_filled": {"eV": -0.14, "share_near_the_defect": 0.4}, "lowest_empty": {"eV": 0.53, "share_near_the_defect": 0.35}, "cell_moment_muB": 1.0}}, "over_the_lowest_form_eV": {"r²SCAN": 0.05}}, {"form": "D", "P": {"height_A": 1.99, "neighbours_A": {"Ge": [2.24, 2.3, 2.33]}, "next_atom_beyond_those_A": 3.07, "Voronoi_volume_A3": 20.8, "from_the_nearest_Ge_site_A": 1.44, "Bader_charge_e": -0.69, "moment_muB": 0.04}, "host_atoms_well_off_their_sites": 1, "levels": {"r²SCAN": {"highest_filled": {"eV": 0.02, "share_near_the_defect": 0.45}, "lowest_empty": {"eV": 0.57, "share_near_the_defect": 0.28}, "cell_moment_muB": 1.0}}, "over_the_lowest_form_eV": {"r²SCAN": 0.2}}, {"form": "E", "P": {"height_A": 2.66, "neighbours_A": {"Ge": [2.23, 2.23]}, "next_atom_beyond_those_A": 2.86, "Voronoi_volume_A3": 21.7, "from_the_nearest_Ge_site_A": 1.53, "Bader_charge_e": -0.59, "moment_muB": 0.46}, "host_atoms_well_off_their_sites": 1, "levels": {"r²SCAN": {"highest_filled": {"eV": -0.27, "share_near_the_defect": 0.38}, "lowest_empty": {"eV": 0.46, "share_near_the_defect": 0.48}, "cell_moment_muB": 1.0}}, "over_the_lowest_form_eV": {"r²SCAN": 0.24}}], "main_hops": [{"hop": 1, "between_forms": ["B", "D"], "atoms_that_move_A": [["P", 1.11], ["Ge", 0.81]], "P_at_the_top": {"height_A": 1.72, "neighbours_A": {"Ge": [2.23, 2.25]}, "next_atom_beyond_those_A": 2.59, "Voronoi_volume_A3": 21.2, "Bader_charge_e": -0.65, "moment_muB": 0.24}, "levels": {"r²SCAN": {"highest_filled": {"eV": 0.0, "share_near_the_defect": 0.56}, "lowest_empty": {"eV": 0.35, "share_near_the_defect": 0.55}, "cell_moment_muB": 1.0}}, "top_over_its_two_ends_eV": {"r²SCAN": [0.24, 0.07]}, "top_over_the_lowest_form_eV": {"r²SCAN": 0.27}}, {"hop": 2, "between_forms": ["one that isn't listed", "D"], "atoms_that_move_A": [["P", 1.21], ["Ge", 1.08], ["Ge", 0.94]], "P_at_the_top": {"height_A": 1.72, "neighbours_A": {"Ge": [2.24, 2.25]}, "next_atom_beyond_those_A": 2.59, "Voronoi_volume_A3": 21.3, "Bader_charge_e": -0.67, "moment_muB": 0.08}, "levels": {"r²SCAN": {"highest_filled": {"eV": 0.2, "share_near_the_defect": 0.6}, "lowest_empty": {"eV": 0.74, "share_near_the_defect": 0.12}, "cell_moment_muB": 0.33}}, "top_over_the_lowest_form_eV": {"r²SCAN": 0.28}}, {"hop": 3, "between_forms": ["E", "one that isn't listed"], "atoms_that_move_A": [["Ge", 1.65], ["P", 1.08]], "P_at_the_top": {"height_A": 2.61, "neighbours_A": {"Ge": [2.25, 2.26, 2.55]}, "next_atom_beyond_those_A": 2.9, "Voronoi_volume_A3": 21.3, "Bader_charge_e": -0.65, "moment_muB": 0.26}, "levels": {"r²SCAN": {"highest_filled": {"eV": -0.07, "share_near_the_defect": 0.51}, "lowest_empty": {"eV": 0.34, "share_near_the_defect": 0.5}, "cell_moment_muB": 1.0}, "HSE06": {"highest_filled": {"eV": -0.01, "share_near_the_defect": 0.52}, "lowest_empty": {"eV": 0.62, "share_near_the_defect": 0.49}, "cell_moment_muB": 1.0}}, "top_over_the_lowest_form_eV": {"r²SCAN": 0.28}}, {"hop": 4, "between_forms": ["E", "D"], "atoms_that_move_A": [["P", 1.68]], "P_at_the_top": {"height_A": 2.32, "neighbours_A": {"Ge": [2.22, 2.24]}, "next_atom_beyond_those_A": 2.74, "Voronoi_volume_A3": 21.9, "Bader_charge_e": -0.59, "moment_muB": 0.45}, "levels": {"r²SCAN": {"highest_filled": {"eV": -0.27, "share_near_the_defect": 0.36}, "lowest_empty": {"eV": 0.36, "share_near_the_defect": 0.59}, "cell_moment_muB": 1.0}, "HSE06": {"highest_filled": {"eV": -0.27, "share_near_the_defect": 0.34}, "lowest_empty": {"eV": 0.66, "share_near_the_defect": 0.58}, "cell_moment_muB": 1.0}}, "top_over_its_two_ends_eV": {"r²SCAN": [0.1, 0.13]}, "top_over_the_lowest_form_eV": {"r²SCAN": 0.34}}], "lowest_route_along_[1-10]": {"hops_in_a_repeat": 7, "repeat_A": {"[1-10]": 2.01, "[11-2]": 3.48}, "highest_hop": 4, "migration_barrier_eV": {"r²SCAN": 0.34, "HSE06": 0.34, "DD-PBE0": 0.31, "PBEsol": 0.29}}, "lowest_route_along_[11-2]": {"hops_in_a_repeat": 7, "repeat_A": {"[1-10]": 2.01, "[11-2]": 3.48}, "highest_hop": 4, "migration_barrier_eV": {"r²SCAN": 0.34, "HSE06": 0.34, "DD-PBE0": 0.31, "PBEsol": 0.29}}}], "result": {"in the perfect crystal": {"migration_barrier_eV": {"r²SCAN": 0.0, "HSE06": 0.0, "DD-PBE0": 0.01, "PBEsol": 0.01}}, "along [1-10]": {"migration_barrier_eV": {"r²SCAN": 0.34, "HSE06": 0.34, "DD-PBE0": 0.31, "PBEsol": 0.29}}, "along [11-2]": {"migration_barrier_eV": {"r²SCAN": 0.34, "HSE06": 0.34, "DD-PBE0": 0.31, "PBEsol": 0.29}}, "segregation_energy_eV_negative_if_bound": {"r²SCAN": -0.36, "HSE06": -0.37, "DD-PBE0": -0.32, "PBEsol": -0.29}, "easiest_top_over_the_lowest_state_in_the_perfect_crystal_eV": {"r²SCAN": -0.02, "HSE06": -0.02, "DD-PBE0": -0.01, "PBEsol": 0.0}, "easiest_direction_less_the_perfect_crystal_eV": {"r²SCAN": 0.33, "HSE06": 0.34, "DD-PBE0": 0.3, "PBEsol": 0.28}, "agreement": "The methods agree on the sign. In r²SCAN, HSE06, DD-PBE0 and PBEsol the migration barrier is higher along the boundary. They span 0.06 eV, or 18% of the largest.", "with_the_segregation_energy_counted": {"about": "That difference plus the segregation energy is the change in the activation energy of the flux that this defect carries, while it's dilute and in equilibrium with the perfect crystal. A strongly bound one soon fills its sites, and then gains less. Another defect may carry more.", "easiest_direction_less_the_perfect_crystal_eV": {"r²SCAN": -0.02, "HSE06": -0.03, "DD-PBE0": -0.02, "PBEsol": -0.01}, "agreement": "In r²SCAN, HSE06, DD-PBE0 and PBEsol the difference is within 0.05 eV of zero."}, "log10_rates": {"about": "The common logarithm of (kT/h) exp(−E/kT), per second, with that migration barrier as E. The prefactor is assumed, and entropies and correlation are left out, so it may be off by a few powers of ten. It's for a defect that is already there.", "at_400_C": {"easiest direction": {"r²SCAN": 10.6, "HSE06": 10.6, "DD-PBE0": 10.8, "PBEsol": 11.0, "spread": 0.4}, "perfect crystal": {"r²SCAN": 13.1, "HSE06": 13.1, "DD-PBE0": 13.1, "PBEsol": 13.1, "spread": 0.0}}, "at_800_C": {"easiest direction": {"r²SCAN": 11.8, "HSE06": 11.8, "DD-PBE0": 11.9, "PBEsol": 12.0, "spread": 0.2}, "perfect crystal": {"r²SCAN": 13.3, "HSE06": 13.3, "DD-PBE0": 13.3, "PBEsol": 13.3, "spread": 0.0}}}}, "structures": {"of": "P as an interstitial, or on a site beside an interstitial Ge atom, at the boundary, relaxed in r²SCAN", "cell_A": [[10.035, -3.4762, 0.0], [8.028, 6.9525, 0.0], [0.0, 0.0, 39.3496]], "boundary_at_z_A": 19.67, "symbols": "Ge Ge Ge Ge Ge Ge Ge Ge Ge Ge Ge Ge Ge Ge Ge Ge Ge Ge Ge Ge Ge Ge Ge Ge Ge Ge Ge Ge Ge Ge Ge Ge Ge Ge Ge Ge Ge Ge Ge Ge Ge Ge Ge Ge Ge Ge Ge Ge Ge Ge Ge Ge Ge Ge Ge Ge Ge Ge Ge Ge Ge Ge Ge Ge Ge Ge Ge Ge Ge Ge Ge Ge Ge Ge Ge Ge Ge Ge Ge Ge Ge Ge Ge Ge Ge Ge Ge Ge Ge Ge Ge Ge Ge Ge Ge Ge Ge Ge Ge Ge Ge Ge Ge Ge Ge Ge Ge Ge Ge Ge Ge Ge Ge Ge Ge Ge Ge Ge Ge Ge Ge Ge Ge Ge Ge Ge Ge Ge Ge Ge Ge Ge Ge Ge Ge Ge Ge Ge Ge Ge Ge Ge Ge Ge Ge Ge Ge Ge Ge Ge Ge Ge Ge Ge Ge Ge Ge Ge Ge Ge Ge Ge Ge Ge Ge Ge Ge Ge P", "lowest_form_A": [[2.01, 0.0, 1.24], [2.01, 0.0, 38.11], [6.02, -0.0, 1.24], [6.02, -0.0, 38.11], [8.03, 3.48, 1.24], [8.03, 3.48, 38.11], [10.04, -0.0, 1.24], [10.04, -0.0, 38.11], [12.04, 3.48, 1.24], [12.04, 3.48, 38.11], [14.05, 0.0, 1.24], [14.05, 0.0, 38.11], [16.06, 3.48, 1.24], [16.06, 3.48, 38.11], [2.01, 2.32, 2.05], [2.01, 2.32, 4.5], [4.01, 1.16, 5.31], [4.01, 1.16, 7.76], [2.01, 0.0, 8.57], [2.01, 0.0, 11.03], [2.0, 2.32, 11.83], [2.0, 2.33, 14.28], [4.08, 1.2, 14.96], [4.07, 1.24, 17.38], [1.98, 0.01, 21.55], [4.07, 1.23, 21.97], [4.07, 1.2, 24.39], [2.0, 2.32, 25.06], [2.0, 2.32, 27.52], [2.01, -0.0, 28.32], [2.01, -0.0, 30.77], [4.01, 1.16, 31.59], [4.01, 1.16, 34.04], [2.0, 2.32, 34.85], [2.01, 2.32, 37.3], [6.02, 2.32, 2.05], [6.02, 2.32, 4.5], [8.03, 1.16, 5.3], [8.03, 1.16, 7.75], [6.02, 0.0, 8.56], [6.02, 0.01, 11.0], [6.05, 2.34, 11.79], [6.08, 2.36, 14.22], [8.03, 1.17, 15.12], [8.01, 1.19, 17.6], [5.98, 0.05, 18.42], [5.97, 0.04, 20.93], [8.01, 1.18, 21.76], [8.03, 1.17, 24.23], [6.08, 2.35, 25.13], [6.05, 2.34, 27.56], [6.02, 0.01, 28.34], [6.02, 0.0, 30.79], [8.03, 1.16, 31.6], [8.03, 1.16, 34.05], [6.02, 2.32, 34.85], [6.02, 2.32, 37.3], [8.03, 5.79, 2.05], [8.03, 5.79, 4.5], [10.04, 4.64, 5.3], [10.05, 4.64, 7.75], [8.04, 3.49, 8.55], [8.05, 3.49, 10.99], [8.02, 5.8, 11.84], [8.01, 5.8, 14.29], [10.02, 4.57, 14.96], [9.99, 4.56, 17.38], [8.02, 3.51, 18.42], [8.02, 3.51, 20.93], [9.99, 4.55, 21.97], [10.02, 4.56, 24.39], [8.01, 5.8, 25.06], [8.02, 5.8, 27.52], [8.05, 3.49, 28.36], [8.04, 3.48, 30.8], [10.04, 4.64, 31.6], [10.04, 4.64, 34.05], [8.03, 5.79, 34.85], [8.03, 5.79, 37.3], [10.04, 2.32, 2.05], [10.04, 2.32, 4.5], [12.04, 1.16, 5.31], [12.04, 1.16, 7.75], [10.03, -0.01, 8.55], [10.03, -0.02, 10.99], [10.04, 2.29, 11.78], [10.04, 2.26, 14.22], [12.04, 1.16, 15.13], [12.02, 1.18, 17.59], [10.02, 0.04, 18.43], [10.01, 0.03, 20.92], [12.02, 1.18, 21.76], [12.04, 1.15, 24.22], [10.04, 2.25, 25.13], [10.04, 2.28, 27.57], [10.03, -0.02, 28.36], [10.03, -0.01, 30.8], [12.04, 1.16, 31.6], [12.04, 1.16, 34.04], [10.04, 2.32, 34.85], [10.04, 2.32, 37.3], [12.04, 5.8, 2.05], [12.04, 5.8, 4.5], [14.05, 4.64, 5.3], [14.05, 4.64, 7.75], [12.05, 3.47, 8.56], [12.05, 3.47, 11.02], [12.05, 5.79, 11.82], [12.05, 5.79, 14.27], [14.04, 4.64, 15.14], [14.01, 4.66, 17.62], [11.98, 3.51, 18.42], [11.98, 3.51, 20.93], [14.0, 4.66, 21.73], [14.04, 4.64, 24.2], [12.04, 5.79, 25.08], [12.05, 5.79, 27.53], [12.05, 3.47, 28.33], [12.05, 3.47, 30.78], [14.05, 4.64, 31.6], [14.05, 4.64, 34.04], [12.04, 5.8, 34.85], [12.04, 5.8, 37.3], [14.05, 2.32, 2.05], [14.05, 2.32, 4.5], [16.06, 1.16, 5.31], [16.06, 1.16, 7.76], [14.05, 0.0, 8.57], [14.05, 0.01, 11.03], [14.05, 2.32, 11.86], [14.04, 2.32, 14.32], [16.05, 1.16, 15.13], [16.02, 1.16, 17.6], [14.01, -0.01, 18.42], [14.01, -0.01, 20.93], [16.02, 1.15, 21.75], [16.05, 1.16, 24.22], [14.04, 2.32, 25.03], [14.05, 2.32, 27.49], [14.05, 0.0, 28.32], [14.05, 0.0, 30.78], [16.05, 1.16, 31.59], [16.05, 1.16, 34.04], [14.05, 2.32, 34.85], [14.05, 2.32, 37.3], [16.06, 5.79, 2.05], [16.06, 5.79, 4.5], [18.06, 4.63, 5.3], [18.06, 4.62, 7.75], [16.05, 3.48, 8.57], [16.05, 3.48, 11.02], [16.04, 5.8, 11.83], [16.03, 5.81, 14.29], [18.03, 4.66, 15.1], [17.96, 4.69, 17.56], [16.01, 3.48, 18.43], [16.0, 3.48, 20.92], [17.96, 4.69, 21.79], [18.03, 4.66, 24.25], [16.03, 5.8, 25.06], [16.04, 5.8, 27.52], [16.05, 3.48, 28.33], [16.05, 3.48, 30.78], [18.06, 4.62, 31.6], [18.06, 4.63, 34.05], [16.06, 5.79, 34.85], [16.06, 5.79, 37.3], [1.98, 0.02, 17.81], [3.04, -0.59, 19.68]], "top_of_the_easiest_route_A": [[2.01, 0.0, 1.24], [2.01, 0.0, 38.11], [6.02, 0.0, 1.24], [6.02, 0.0, 38.11], [8.03, 3.48, 1.24], [8.03, 3.48, 38.11], [10.04, 0.0, 1.24], [10.04, 0.0, 38.11], [12.04, 3.48, 1.24], [12.04, 3.48, 38.11], [14.05, 0.0, 1.24], [14.05, 0.0, 38.11], [16.06, 3.48, 1.24], [16.06, 3.48, 38.11], [2.01, 2.32, 2.06], [2.01, 2.3, 4.5], [4.02, 1.14, 5.33], [4.02, 1.13, 7.78], [2.01, -0.02, 8.6], [2.02, -0.03, 11.05], [2.02, 2.29, 11.89], [2.02, 2.28, 14.35], [4.0, 0.97, 15.02], [3.94, 0.5, 17.46], [1.85, -0.02, 18.49], [1.98, 0.04, 20.95], [4.0, 1.22, 21.7], [4.01, 1.21, 24.17], [2.01, 2.37, 25.02], [2.01, 2.36, 27.48], [2.0, 0.04, 28.3], [2.0, 0.03, 30.76], [4.01, 1.19, 31.57], [4.01, 1.18, 34.03], [2.0, 2.33, 34.84], [2.01, 2.32, 37.29], [6.02, 2.32, 2.06], [6.02, 2.3, 4.51], [8.03, 1.14, 5.33], [8.04, 1.14, 7.78], [6.03, -0.02, 8.6], [6.03, -0.03, 11.05], [6.03, 2.28, 11.9], [6.0, 2.28, 14.38], [8.02, 1.13, 15.16], [7.97, 1.17, 17.61], [6.08, -0.18, 18.44], [6.01, 0.03, 20.9], [8.01, 1.2, 21.74], [8.01, 1.2, 24.2], [6.01, 2.37, 25.02], [6.01, 2.36, 27.48], [6.01, 0.04, 28.3], [6.02, 0.03, 30.75], [8.02, 1.18, 31.57], [8.03, 1.18, 34.02], [6.02, 2.33, 34.84], [6.02, 2.32, 37.29], [8.03, 5.79, 2.06], [8.03, 5.78, 4.51], [10.04, 4.62, 5.33], [10.04, 4.61, 7.78], [8.03, 3.45, 8.61], [8.03, 3.44, 11.06], [8.04, 5.77, 11.87], [8.03, 5.78, 14.33], [10.02, 4.6, 15.15], [9.95, 4.65, 17.62], [7.98, 3.46, 18.46], [8.01, 3.52, 20.93], [10.02, 4.68, 21.76], [10.02, 4.68, 24.22], [8.03, 5.85, 25.04], [8.03, 5.84, 27.49], [8.02, 3.52, 28.3], [8.02, 3.5, 30.76], [10.03, 4.66, 31.57], [10.03, 4.65, 34.02], [8.02, 5.81, 34.84], [8.03, 5.8, 37.29], [10.04, 2.32, 2.06], [10.04, 2.3, 4.51], [12.04, 1.13, 5.31], [12.05, 1.12, 7.76], [10.04, -0.03, 8.6], [10.04, -0.04, 11.06], [10.04, 2.28, 11.88], [10.03, 2.27, 14.34], [12.06, 1.14, 15.17], [11.97, 1.35, 17.62], [10.04, 0.14, 18.46], [10.04, 0.06, 20.94], [12.01, 1.24, 21.8], [12.02, 1.22, 24.24], [10.01, 2.37, 25.04], [10.02, 2.36, 27.49], [10.03, 0.04, 28.3], [10.03, 0.03, 30.75], [12.04, 1.19, 31.57], [12.04, 1.18, 34.02], [10.03, 2.33, 34.84], [10.04, 2.32, 37.29], [12.04, 5.79, 2.06], [12.04, 5.78, 4.51], [14.05, 4.62, 5.33], [14.05, 4.61, 7.78], [12.05, 3.43, 8.57], [12.05, 3.4, 11.01], [12.05, 5.71, 11.79], [12.04, 5.64, 14.22], [14.06, 4.59, 15.14], [14.12, 4.53, 17.6], [12.0, 3.62, 18.45], [12.03, 3.54, 20.93], [14.03, 4.68, 21.76], [14.04, 4.68, 24.21], [12.03, 5.85, 25.02], [12.04, 5.84, 27.47], [12.03, 3.52, 28.29], [12.04, 3.51, 30.75], [14.04, 4.66, 31.57], [14.05, 4.65, 34.02], [12.04, 5.81, 34.84], [12.04, 5.8, 37.29], [14.05, 2.32, 2.06], [14.05, 2.3, 4.51], [16.06, 1.14, 5.33], [16.06, 1.13, 7.78], [14.06, -0.03, 8.6], [14.07, -0.04, 11.06], [14.06, 2.27, 11.87], [14.07, 2.29, 14.33], [16.07, 1.16, 15.19], [16.2, 1.43, 17.66], [14.06, 0.66, 18.64], [14.03, 0.11, 21.01], [16.07, 1.23, 21.78], [16.06, 1.22, 24.23], [14.04, 2.37, 25.03], [14.04, 2.36, 27.49], [14.04, 0.04, 28.3], [14.04, 0.03, 30.76], [16.05, 1.19, 31.57], [16.05, 1.18, 34.03], [14.05, 2.33, 34.84], [14.05, 2.32, 37.29], [16.06, 5.79, 2.06], [16.06, 5.78, 4.51], [18.07, 4.62, 5.33], [18.07, 4.61, 7.78], [16.06, 3.45, 8.6], [16.06, 3.44, 11.06], [16.06, 5.76, 11.87], [16.05, 5.77, 14.33], [18.06, 4.63, 15.15], [18.12, 4.83, 17.59], [16.2, 3.66, 18.49], [16.06, 3.55, 20.95], [18.06, 4.7, 21.78], [18.06, 4.69, 24.22], [16.05, 5.84, 25.03], [16.05, 5.84, 27.48], [16.05, 3.52, 28.3], [16.05, 3.51, 30.76], [18.06, 4.66, 31.57], [18.06, 4.65, 34.02], [16.05, 5.81, 34.84], [16.06, 5.8, 37.29], [4.87, 2.51, 17.36]]}, "notes_on_the_results": {"doubts": ["For P as an interstitial, or on a site beside an interstitial Ge atom, at the boundary: in PBEsol, its highest point along [1-10] has a filled level above the crystal's conduction edge, so the defect's own charge there may not be the cell's.", "For P as an interstitial, or on a site beside an interstitial Ge atom, at the boundary: in PBEsol, its highest point along [11-2] has a filled level above the crystal's conduction edge, so the defect's own charge there may not be the cell's."]}, "run_times": ["search for forms and paths on the learned potential PET-MAD (169 atoms): 4,591 s on 16 vCPUs (Intel Xeon 6975P-C).", "r²SCAN relaxations of forms, paths and saddles in the DFT code, 13 runs (169 atoms): 18 to 252 s each on one H100.", "search for forms and paths on the learned potential PET-MAD, 15 runs (169 to 217 atoms): 5 to 8,639 s each on 8 vCPUs (AMD EPYC 9755).", "force constants on the learned potential PET-MAD, from which DFT's optimiser starts, 2 runs (169 atoms): 142 to 166 s each on 8 vCPUs (AMD EPYC 9755).", "r²SCAN single point, with a search for lower electronic states, in the DFT code, 14 runs (168 to 217 atoms): 25 to 48 s each on one H100.", "HSE06 stresses of the perfect crystal, for its lattice, in the DFT code (2 atoms): 14 s on 16 vCPUs (AMD EPYC).", "HSE06 single point, with a search for lower electronic states, in the DFT code, 9 runs (168 to 217 atoms): 64 to 84 s each on one H100.", "r²SCAN electronic permittivity of the perfect crystal (2 atoms): 6 s on 16 vCPUs (AMD EPYC).", "DD-PBE0 stresses of the perfect crystal, for its lattice, in the DFT code (2 atoms): 16 s on 16 vCPUs (AMD EPYC).", "DD-PBE0 single point, with a search for lower electronic states, in the DFT code, 9 runs (168 to 217 atoms): 64 to 108 s each on one H100.", "PBEsol stresses of the perfect crystal, for its lattice, in the DFT code (2 atoms): 4 s on 16 vCPUs (AMD EPYC).", "PBEsol single point, with a search for lower electronic states, in the DFT code, 8 runs (168 to 217 atoms): 19 to 37 s each on one H100.", "r²SCAN band edges of the perfect crystal (2 atoms): 3 s on 16 vCPUs (AMD EPYC).", "HSE06 band edges of the perfect crystal (2 atoms): 5 s on 16 vCPUs (AMD EPYC).", "DD-PBE0 band edges of the perfect crystal (2 atoms): 6 s on 16 vCPUs (AMD EPYC).", "PBEsol band edges of the perfect crystal (2 atoms): 4 s on 16 vCPUs (AMD EPYC).", "r²SCAN relaxations of forms, paths and saddles in the DFT code, 9 runs (217 atoms): 393 to 7,449 s each on 32 vCPUs (AMD EPYC 9755).", "r²SCAN single point, with a search for lower electronic states, in the DFT code (216 atoms): 516 s on 32 vCPUs (Intel Xeon).", "PBEsol single point, with a search for lower electronic states, in the DFT code (216 atoms): 1,852 s on 16 vCPUs (Intel Xeon)."]}